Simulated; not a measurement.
{"formula": "TlCl", "space_group": "Pm-3m", "property": "relaxed structure and ground state", "method": {"name": "PBE", "program": "VASP 6.6.1", "in_general": "The crystal is relaxed with density functional theory in VASP, a plane-wave PAW code, using PBE, a GGA functional, with spin. DFT starts from a learned potential's guess (PET-MAD or PET-OMat) where that lies near the starting structure, and from the starting structure too where the guess goes far. A few collinear magnetic orders are tried wherever a moment survives, and the relaxation keeps the starting symmetry unless such an order lowers it. All this is at 0 K, for perfectly ordered crystals, without zero-point energy, spin–orbit coupling, a Hubbard U or long-range dispersion forces. VASP gives the energies, forces and stresses, and our own optimiser moves the atoms and the cell, with the stress corrected for the finite cutoff.", "caveats": ["Spin–orbit coupling, which is left out, may narrow this gap. In our tests on 202 insulators with thallium, pooled over methods from PBE and r²SCAN to hybrids and G₀W₀, it took 0.15 eV off the gap in the median, and up to 1.0."]}, "structure": {"cell": {"a": 3.9}, "sites": [["Tl", "1a", 0, 0, 0], ["Cl", "1b", 0.5, 0.5, 0.5]], "relaxed_in": "PBE", "starting_structure": "a measured one from the Crystallography Open Database", "before_relaxation": {"space_group": "Pm-3m", "cell": {"a": 3.834}, "sites": [["Tl", "1a", 0, 0, 0], ["Cl", "1b", 0.5, 0.5, 0.5]]}}, "values": {"volume_Å3_per_atom": 29.65, "density_g_per_cm3": 6.72, "formation_energy_eV_per_atom": -1.0, "band_gap_eV": 2.2, "least_direct_gap_eV": 2.2, "magnetic_order": "none"}, "measured": ["Measured at an unlisted temperature: a = 3.834 Å (Wyckoff, Crystal Structures, volume 1, 1963; COD 9008794). That cell is probably in the old kX units, and so may be 0.2% too short. The relaxed volume is 5.2% larger."], "notes_on_the_results": {"notes": ["Relaxed TlCl: space group Pm-3m, 2 atoms in the primitive cell, 29.65 Å³ per atom, 6.72 g/cm³", "Neighbours: Tl has 8 Cl at 3.38 Å [TlCl₈ cube]. Cl has 8 Tl at 3.38 Å. The shortest Tl–Tl distance is 3.90 Å.", "Formation energy: −1.000 eV per atom, from hcp Tl (space group P6_3/mmc) and Cl₂ molecules.", "Magnetism: no moments survive from a start with parallel spins.", "Band gap (PBE): 2.20 eV, direct, at X. Spin–orbit coupling, which is left out, may narrow this gap. In our tests on 202 insulators with thallium, pooled over methods from PBE and r²SCAN to hybrids and G₀W₀, it took 0.15 eV off the gap in the median, and up to 1.0."]}, "run_times": {"this_calculation": ["The learned potential PET-MAD, first guess at the structure, which DFT may not use (2 atoms): 14 s on 4 vCPUs (AMD EPYC).", "VASP, PBE single point (2 atoms, 5×5×5 k-mesh, spin-polarised, light settings): 14 s on 16 vCPUs (Intel Xeon).", "The learned potential PET-OMat, finite-difference Hessian to precondition DFT's relaxation, 2 runs (2 atoms): 9 to 11 s each on 4 vCPUs (AMD EPYC).", "VASP, PBE relaxation, 2 runs (2 atoms): 21 s (500 k-points, 3 steps) and 22 s (5×5×5 k-mesh, 4 steps) on 16 vCPUs.", "VASP, PBE single point with band energies (2 atoms, 128 k-points, bands at 49 k-points): 11 s on 16 vCPUs (AMD EPYC).", "Together these used 20 vCPU-minutes."]}}